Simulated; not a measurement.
{"formula": "CsBiMo2O8", "space_group": "P-3", "property": "spin–orbit splittings at the band edges", "method": {"name": "r²SCAN with spin–orbit coupling", "program": "dft", "known_error": "In our tests on 11 semiconductors with no atom heavier than tellurium, r²SCAN's split-off energies were typically 5% under the measured ones (in Carrier and Wei, arXiv:cond-mat/0403409), while its gaps are usually too narrow, and its spin splittings have had only one test against measurement (Sakano et al., arXiv:1205.3005)."}, "notes": ["The bands, and so the gap, were made self-consistent with spin–orbit coupling, with no atom moved.", "The crystal has an inversion, which with time reversal keeps every level twofold, so no band's spins are split.", "Coordinates of k are in the reciprocal axes of the conventional cell.", "The remaining notes are on the crystal's structure and ground state.", "With spin–orbit coupling a gap in r²SCAN is usually too narrow, so it needn't be nearer the real one than the gap without."], "values": {"r²SCAN_gap_without_the_coupling_eV": 3.92, "r²SCAN_gap_with_the_coupling_eV": 3.4, "valence_top_at": "near k = (0.67, −0.33, 0.33)", "conduction_bottom_at": "H", "valence_spin_splitting_meV": 0, "valence_spin_splitting_coefficient_α_eV_Å": 0, "conduction_spin_splitting_meV": 0, "conduction_spin_splitting_coefficient_α_eV_Å": 0}, "structure": {"cell": {"a": 6.028, "c": 8.326}, "sites": [["Cs", "1a", 0, 0, 0], ["Bi", "1b", 0, 0, 0.5], ["Mo", "2d", "1/3", "2/3", 0.2584], ["O", "2d", "1/3", "2/3", 0.0518], ["O", "6g", 0.1354, 0.3454, 0.3261]], "relaxed_in": "r²SCAN", "starting_structure": "a calculated one from the Alexandria database"}, "ground_state": {"method": "r²SCAN", "program": "dft", "energy_above_hull_meV_per_atom": 29, "magnetic_order": "none"}, "notes_on_the_results": {"notes": ["Without the coupling, the conduction edge at L has three levels within 644 meV. With it, the second pair of levels there lies 668 meV higher than the first, and the third 1.08 eV higher. The closest fit to one threefold level has a split-off energy of 756 meV. That doesn't count as a value, since levels so far apart may be unrelated, and fit by chance.", "Without the coupling, the valence edge isn't a threefold level that lies clear of the other bands, so it gets no split-off energy.", "The remaining notes are on the crystal's structure and ground state.", "The crystal lies 29 meV per atom above another structure of this formula, one from the Materials Project in space group Pccm.", "Without spin–orbit coupling, a wide gap in r²SCAN of an oxide of Bi is typically within about 10% of the measured edge of absorption."]}, "run_times": {"this_property": ["r²SCAN+SOC single point with band energies (12 atoms, 36 k-points, with a search for the band edges over many further k-points): 18 s on 16 vCPUs (Intel Xeon)."]}}